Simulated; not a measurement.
{"formula": "Ti4GeC2S", "space_group": "P-6m2", "property": "orbital make-up of the electronic states", "method": {"name": "r²SCAN, with Löwdin's projections of the states", "program": "our DFT code", "known_error": "In our tests on 61 crystals, our DFT code and VASP agreed within 0.05 eV on a centre and 1 point on a share nine times in ten, but another choice of orbitals often changes a share by 10 to 60% of itself, and typically moves a centre by 0.1 eV, or by 0.3 for an early metal's d and 0.7 for a metal's p."}, "notes": ["Our DFT code projects the states on free atoms' orbitals, made orthogonal by Löwdin's method, and our own script averages over energy, so counts and shares are approximate.", "A shell's centre is the mean energy of the middle 80% of its filled states, over all its element's atoms, and its marks are the means around their 10% and 90% points. Its count includes its share of the bonds, so a formally empty shell has one too.", "Energies are from the Fermi level, and states are counted down to −17 eV. A shell may have gaps between its marks, so its centre is a mean and needn't be a level. Weight in a distant band can pull a mark far out, and the centre too.", "Densities of states are of both spins, and are converged to about 5%, except beside narrow peaks and in dips. Those at the Fermi level are averaged over about 0.1 eV, so beside a steep edge they take in its tail.", "The rest of the states lies in shells that aren't named, such as most elements' outer s, or in no orbital, as between the atoms. Most metals' empty p shells aren't projected on, so their neighbours' counts and shares take in part of that weight."], "values": {"filled_shells": {"Ti 3d": {"electrons_per_atom": 2.9, "centre_eV": -2.95, "lower_mark_eV": -7.7, "upper_mark_eV": -0.5}, "Ge 4s": {"electrons_per_atom": 1.5, "centre_eV": -8.74, "lower_mark_eV": -10.8, "upper_mark_eV": -5.0}, "Ge 4p": {"electrons_per_atom": 2.9, "centre_eV": -3.11, "lower_mark_eV": -7.0, "upper_mark_eV": -1.5}, "C 2p": {"electrons_per_atom": 3.4, "centre_eV": -3.7, "lower_mark_eV": -5.2, "upper_mark_eV": -2.7}, "S 3p": {"electrons_per_atom": 4.6, "centre_eV": -5.27, "lower_mark_eV": -7.2, "upper_mark_eV": -2.9}}, "states_at_the_fermi_level_per_eV_per_atom": 0.41, "mean_states_per_eV_per_atom_in_ranges_from_the_fermi_level": {"−1.5 to 0 eV": 0.32, "−0.3 to 0 eV": 0.31, "0 to 0.3 eV": 0.39, "0 to 1.5 eV": 0.55}, "shares_at_the_fermi_level_percent": {"Ti 3d": 81, "Ge 4p": 9, "C 2p": 3, "S 3p": 1, "Ge 4s": 1, "the rest": 4}, "states_at_the_fermi_level_per_eV_per_atom_of_its_element": {"Ti 3d": 0.66, "Ge 4s": 0.029, "Ge 4p": 0.3, "C 2p": 0.054, "S 3p": 0.043}}, "structure": {"cell": {"a": 3.141, "c": 12.074}, "sites": [["Ti", "2g", 0, 0, 0.3592], ["Ti", "2h", "1/3", "2/3", 0.171], ["Ge", "1a", 0, 0, 0], ["C", "2i", "2/3", "1/3", 0.2636], ["S", "1d", "1/3", "2/3", 0.5]], "relaxed_in": "r²SCAN", "starting_structure": "a calculated one from the Open Quantum Materials Database"}, "ground_state": {"method": "r²SCAN", "program": "our DFT code", "energy_above_hull_meV_per_atom": 8, "magnetic_order": "none"}, "notes_on_the_results": {"notes": ["Within 1.5 eV of the Fermi level the density of states, per eV and atom and averaged over about 0.1 eV, is highest (0.72) at +1.05 eV. Within 1.5 eV of the Fermi level it is lowest (0.23) at −0.30 eV."]}, "run_times": {"this_property": ["Our DFT code, r²SCAN single point with density of states (8 atoms, 507 k-points, 3,456-point k-mesh for the density of states): 51 s on 4 vCPUs (AMD EPYC)."]}}